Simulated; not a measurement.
{"formula": "Mo5Ge3", "space_group": "P6_3/mcm", "property": "relaxed structure and ground state", "method": {"name": "PBEsol", "program": "VASP 6.6.1", "in_general": "The crystal is relaxed with density functional theory in VASP, a plane-wave PAW code, using PBEsol, a GGA functional, with spin. DFT starts from a learned potential's guess (PET-MAD or PET-OMat) where that lies near the starting structure, and from the starting structure too where the guess goes far. A few collinear magnetic orders are tried wherever a moment survives, and the relaxation keeps the starting symmetry unless such an order lowers it. All this is at 0 K, for perfectly ordered crystals, without zero-point energy, spin–orbit coupling, a Hubbard U or long-range dispersion forces. VASP gives the energies, forces and stresses, and our own optimiser moves the atoms and the cell, with the stress corrected for the finite cutoff."}, "values": {"volume_Å3_per_atom": 14.99, "density_g_per_cm3": 9.66, "formation_energy_eV_per_atom": -0.065, "band_gap_eV": 0.0, "magnetic_order": "none"}, "structure": {"cell": {"a": 7.378, "c": 5.086}, "sites": [["Mo", "4d", "1/3", "2/3", 0], ["Mo", "6g", 0.232, 0, 0.25], ["Ge", "6g", 0.6056, 0, 0.25]], "relaxed_in": "PBEsol", "starting_structure": "a calculated one from the Materials Project", "before_relaxation": {"space_group": "P6_3/mcm", "cell": {"a": 7.478, "c": 5.129}, "sites": [["Mo", "4d", "1/3", "2/3", 0], ["Mo", "6g", 0.2328, 0, 0.25], ["Ge", "6g", 0.6074, 0, 0.25]]}}, "notes_on_the_results": {"notes": ["Relaxed Mo₅Ge₃: space group P6_3/mcm, 16 atoms in the primitive cell, 14.99 Å³ per atom, 9.66 g/cm³", "Neighbours: Mo1 has 8 Mo (2 at 2.54 and 6 at 3.17 Å) and 6 Ge at 2.60 Å. Mo2 has 5 Ge (2 at 2.53, 1 at 2.76 and 2 at 2.81 Å) and 10 Mo (2 at 2.96, 4 at 3.07 and 4 at 3.17 Å). Ge has 9 Mo at 2.53 to 2.81 Å and 2 Ge at 2.98 Å.", "Formation energy: −0.065 eV per atom, from bcc Mo (space group Im-3m) and Ge (space group Fd-3m).", "Magnetism: no moments. No lower state came from starting with parallel or opposed spins.", "Band gap (PBEsol): none, so it is a metal. The density of states at the Fermi level, averaged over about 0.1 eV, is 0.85 per eV per atom."]}, "run_times": {"this_calculation": ["The learned potential PET-MAD, first guess at the structure, which DFT may not use (16 atoms): 16 s on 4 vCPUs (Intel Xeon).", "VASP, PBEsol single point, 9 runs (16 atoms): from 50 s (175 k-points, light settings) to 3.5 min (175 k-points, spin-polarised, light settings) on 32 vCPUs, summing to 19 min.", "The learned potential PET-OMat, finite-difference Hessian to precondition DFT's relaxation, 2 runs (16 atoms): 8 to 10 s each on 4 vCPUs.", "VASP, PBEsol relaxation, 2 runs (16 atoms, 3 steps): 2.4 min (96 k-points) and 5.6 min (288 k-points) on 32 vCPUs (AMD EPYC).", "VASP, PBEsol single point with band energies (16 atoms, 216 k-points, bands at 72 k-points): 4.5 min on 32 vCPUs (AMD EPYC).", "Together these used 17 vCPU-hours."]}}